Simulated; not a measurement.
{"material": "SrCu2Sb2", "space_group": "P4/nmm (129)", "method": "Plane-wave PAW DFT in our DFT code, on a perfect, fully ordered crystal, which may really be disordered, or stable only at another pressure or temperature. The main method, r²SCAN, relaxed it at 0 K within its space group, and searched its primitive cell for a lower electronic or magnetic state. Its Fermi surface is in r²SCAN, PBEsol, LAK (the meta-GGA of Lebeda, Aschebrock and Kümmel), HSE06 and r²SCAN with spin–orbit coupling, all from that structure and any moments, with no further search. Spin–orbit coupling is left out unless it's named. The interpolated bands were cut into sheets at a row of energies, for a thermal mean at 295 K, and Chambers's formula was summed over the electrons' semiclassical orbits on them, without magnetic breakdown. Except in any section on phonons, the scattering isn't calculated. Every state is assumed to have either the same mean free path λ or the same relaxation time, whose size then cancels from the weak-field Hall coefficient. In r²SCAN with spin–orbit coupling the sheets are the program's coarser ones, since the run with the usual ones failed. The Hall tensors for assumed scattering in r²SCAN with spin–orbit coupling, at 295 K, and any bands' parts of them, come instead from further runs, in which our own code summed the weak-field limit of Chambers's formula over the sheets' triangles, with no orbits. Those sheets were cut at the usual accuracy.", "definitions": "The Hall tensor R is that of E = (R B) × J, and is negative for electrons. Its mean is a third of its trace. The Hall density is 1/|eR|, from that mean, and counts the carriers only for a single round pocket. ρλ is the resistivity times an equal path, and its mean is that of the mean conductivity. The Hall mobility is the size of the mean R over the mean resistivity, so in an anisotropic metal it mixes directions. It's left out where the anisotropy is extreme, or puts it above the mobility for every choice of axes. The ballistic conductance is per area of the named plane. x lies along a, y in the plane of a and b, and z at right angles to both.", "tests": "Our tests, as shares of a Hall tensor's largest component (or of 0.5e-10 m³/C, if that is more), for assumed scattering: in the main method, finer meshes and sheets moved about 4,000 metals' tensors at 0 K by a median 0.3%, about one in 100 by over 10%, and the worst by 56%. Our own sum over the triangles stands in for the orbits where the usual sheets failed, where ρλ differs over tenfold between directions, or where the tensors at 0 and 295 K lie very far apart. In PBEsol, VASP with BoltzTraP2 repeated 131 cells of up to 8 atoms within a median 2.5% for equal paths and 5% for equal times, though a tenth were over about 20% off, and the worst 73%. The finer settings moved the mean transverse magnetoresistance at 100 T nm by a median 0.3% of itself and up to 20%, where it's over 0.001%. HSE06's k-mesh is twice as coarse as the others', and neither it nor the phonons' meshes were tested.", "lab_check": "Our Hall coefficients missed their lab check, which was fixed beforehand for equal paths. In 15 nonmagnetic compounds at room temperature, two of them silicides and none an aluminide, the main method's differed from the measured ones by a median 59%, with one sign wrong, and 5 of 14 elements' signs were wrong too. For equal times the compounds' differed by 57%, with no sign wrong. With the phonons' own scattering they differed by 39%, with no sign wrong, in the 14 that gave a value. Most of the measurements are of films or were read off figures, and three doubtful ones were left out. Other studies of three of our worst misses, which we looked for only afterwards, differ from those used by up to tenfold and lie nearer to ours, so these figures may overstate our errors up to twofold.", "doubts": ["Some of these results are doubtful; see the notes after them."], "with_the_phonons'_scattering": "Its phonons weren't calculated, so its stability is unchecked too.", "Hall_coefficient_at_295_K_for_assumed_scattering_1e-10_m3_C": {"r²SCAN": {"equal_mean_free_paths": {"field along a": 7.02, "field along c": 2.57, "mean": 5.54}, "equal_relaxation_times": {"field along a": 5.79, "field along c": 1.48, "mean": 4.35}}, "PBEsol": {"equal_mean_free_paths": {"field along a": 7.43, "field along c": 2.27, "mean": 5.71}, "equal_relaxation_times": {"field along a": 6.35, "field along c": 1.4, "mean": 4.7}}, "LAK": {"equal_mean_free_paths": {"field along a": 7.15, "field along c": 2.52, "mean": 5.61}, "equal_relaxation_times": {"field along a": 5.84, "field along c": 1.38, "mean": 4.36}}, "HSE06": {"equal_mean_free_paths": {"field along a": 6.75, "field along c": 2.85, "mean": 5.45}, "equal_relaxation_times": {"field along a": 3.88, "field along c": 1.4, "mean": 3.05}}, "r²SCAN with spin–orbit coupling": {"equal_mean_free_paths": {"field along a": 6.81, "field along c": 2.72, "mean": 5.45}, "equal_relaxation_times": {"field along a": 4.88, "field along c": 1.31, "mean": 3.69}}}, "its_mean_for_equal_paths": {"sign": "All 5 methods with a value have it positive, though they share that assumption.", "range_across_methods_1e-10_m3_C": 0.26, "as_percent_of_their_mean_size": 4.7}, "from_that_mean": {"r²SCAN": {"sign": "as of holes", "Hall_density_1e22_per_cm3": 1.13, "Hall_density_per_atom": 0.253, "Hall_mobility_for_each_nm_of_path_cm2_V_s": 2.87}, "PBEsol": {"sign": "as of holes", "Hall_density_1e22_per_cm3": 1.09, "Hall_density_per_atom": 0.245, "Hall_mobility_for_each_nm_of_path_cm2_V_s": 2.93}, "LAK": {"sign": "as of holes", "Hall_density_1e22_per_cm3": 1.11, "Hall_density_per_atom": 0.25, "Hall_mobility_for_each_nm_of_path_cm2_V_s": 2.91}, "HSE06": {"sign": "as of holes", "Hall_density_1e22_per_cm3": 1.14, "Hall_density_per_atom": 0.257, "Hall_mobility_for_each_nm_of_path_cm2_V_s": 2.81}, "r²SCAN with spin–orbit coupling": {"sign": "as of holes", "Hall_density_1e22_per_cm3": 1.15, "Hall_density_per_atom": 0.257, "Hall_mobility_for_each_nm_of_path_cm2_V_s": 2.7}}, "by_band_in_r²SCAN_for_equal_paths": {"about": "The bands near the Fermi level, upwards in energy, but for those with next to no part. Two that a screw axis sticks together on a face of the zone count as one.", "bands": [{"percent_of_the_conductivity": 8.6, "part_of_the_mean_Hall_coefficient_1e-10_m3_C": 2.35}, {"percent_of_the_conductivity": 33.8, "part_of_the_mean_Hall_coefficient_1e-10_m3_C": 3.24}, {"percent_of_the_conductivity": 57.6, "part_of_the_mean_Hall_coefficient_1e-10_m3_C": -0.055}]}, "magnetoresistance": {"about": "The rise of the resistivity in a field, in % and to no finer than 0.001, for equal paths. It depends only on the field times the path. A mean is over fields and currents along x, y and z. These values have no lab check.", "transverse_mean": {"r²SCAN": {"100 T nm": 3.9, "1000 T nm": 130.0}, "PBEsol": {"100 T nm": 3.7, "1000 T nm": 110.0}, "LAK": {"100 T nm": 4.0, "1000 T nm": 120.0}, "HSE06": {"100 T nm": 3.6, "1000 T nm": 120.0}, "r²SCAN with spin–orbit coupling": {"100 T nm": 3.3, "1000 T nm": 120.0}}, "longitudinal_mean": {"r²SCAN": {"100 T nm": 0.56, "1000 T nm": 8.4}, "PBEsol": {"100 T nm": 0.59, "1000 T nm": 9.2}, "LAK": {"100 T nm": 0.54, "1000 T nm": 7.8}, "HSE06": {"100 T nm": 0.56, "1000 T nm": 8.9}, "r²SCAN with spin–orbit coupling": {"100 T nm": 0.41, "1000 T nm": 7.2}}, "in_r²SCAN_at_100_T_nm": {"field along x": {"current along x": 0.25, "current along y": 0.66, "current along z": 10.0}, "field along y": {"current along x": 0.65, "current along y": 0.25, "current along z": 10.0}, "field along z": {"current along x": 1.1, "current along y": 1.1, "current along z": 1.2}}}, "Fermi_surface": {"r²SCAN": {"rho_lambda_1e-16_ohm_m2": {"along a": 14.7, "along c": 50.4, "mean": 19.3}, "mean_speed_1e5_m_s": 8.72, "ballistic_conductance_1e15_S_m2": {"(001)": 0.187, "(100)": 0.486, "(110)": 0.425, "(101)": 0.457, "(111)": 0.415}}, "PBEsol": {"rho_lambda_1e-16_ohm_m2": {"along a": 15.0, "along c": 47.6, "mean": 19.5}, "mean_speed_1e5_m_s": 8.27, "ballistic_conductance_1e15_S_m2": {"(001)": 0.19, "(100)": 0.477, "(110)": 0.419, "(101)": 0.45, "(111)": 0.41}}, "LAK": {"rho_lambda_1e-16_ohm_m2": {"along a": 14.8, "along c": 49.1, "mean": 19.3}, "mean_speed_1e5_m_s": 8.95, "ballistic_conductance_1e15_S_m2": {"(001)": 0.189, "(100)": 0.487, "(110)": 0.424, "(101)": 0.458, "(111)": 0.414}}, "HSE06": {"rho_lambda_1e-16_ohm_m2": {"along a": 14.6, "along c": 56.9, "mean": 19.4}, "mean_speed_1e5_m_s": 10.3, "ballistic_conductance_1e15_S_m2": {"(001)": 0.173, "(100)": 0.488, "(110)": 0.428, "(101)": 0.458, "(111)": 0.416}}, "r²SCAN with spin–orbit coupling": {"rho_lambda_1e-16_ohm_m2": {"along a": 14.9, "along c": 67.0, "mean": 20.2}, "mean_speed_1e5_m_s": 8.29, "ballistic_conductance_1e15_S_m2": {"(001)": 0.157, "(100)": 0.476, "(110)": 0.415, "(101)": 0.443, "(111)": 0.403}}}, "at_0_K": {"Hall_coefficient_1e-10_m3_C": {"r²SCAN": {"equal_mean_free_paths": {"field along a": 6.42, "field along c": 2.54, "mean": 5.13}, "equal_relaxation_times": {"field along a": 5.91, "field along c": 1.47, "mean": 4.43}}}, "largest_change_of_a_component_with_finer_meshes_and_sheets_in_r²SCAN": {"equal_mean_free_paths": {"1e-10_m3_C": 0.042, "percent_of_the_largest_component": 0.7}, "equal_relaxation_times": {"1e-10_m3_C": 0.11, "percent_of_the_largest_component": 1.8}}}, "copper_calculated_likewise": {"Hall_coefficient_at_295_K_1e-10_m3_C": {"with_the_phonons'_scattering": {"r²SCAN": -0.399, "PBEsol": -0.389, "RPBE": -0.477}, "equal_mean_free_paths": {"r²SCAN": -0.357, "PBEsol": -0.358, "LAK": -0.35, "HSE06": -0.375}, "equal_relaxation_times": {"r²SCAN": -0.452, "PBEsol": -0.453, "LAK": -0.444, "HSE06": -0.472}}, "transverse_magnetoresistance_at_100_T_nm_percent": {"r²SCAN": 0.027, "PBEsol": 0.027, "LAK": 0.027, "HSE06": 0.028}}, "structure_in_r²SCAN": {"conventional_cell": {"lengths_A": [4.5619, 4.5619, 10.7729], "angles_deg": [90.0, 90.0, 90.0]}, "primitive_vectors_A": [[4.5619, 0.0, 0.0], [0.0, 4.5619, 0.0], [0.0, 0.0, 10.7729]], "fractional_sites": [["Sr", 0.5, 0.0, 0.2375], ["Sr", 0.0, 0.5, 0.7625], ["Cu", 0.0, 0.0, 0.0], ["Cu", 0.5, 0.5, 0.0], ["Cu", 0.5, 0.0, 0.6325], ["Cu", 0.0, 0.5, 0.3675], ["Sb", 0.0, 0.0, 0.5], ["Sb", 0.5, 0.5, 0.5], ["Sb", 0.5, 0.0, 0.8708], ["Sb", 0.0, 0.5, 0.1292]]}, "notes_on_the_results": {"doubts": ["In r²SCAN its ρλ differs 3.4-fold between directions, so a polycrystal's Hall coefficient can lie far from this mean."]}, "run_times": ["r²SCAN relaxation of the crystal, with a search for lower electronic states, in our DFT code (10 atoms): 68 s on 32 vCPUs (AMD EPYC).", "r²SCAN Fermi sheets at 295 K, with their orbits in a magnetic field, in our DFT code (10 atoms): 257 s on 16 vCPUs (AMD EPYC).", "r²SCAN Fermi sheets at 0 K, with their orbits in a magnetic field, in our DFT code, 2 runs (10 atoms): 62 to 124 s each on 16 vCPUs (Intel Xeon).", "PBEsol Fermi sheets at 295 K, with their orbits in a magnetic field, in our DFT code (10 atoms): 298 s on 16 vCPUs (Intel Xeon).", "LAK Fermi sheets at 295 K, with their orbits in a magnetic field, in our DFT code (10 atoms): 378 s on 16 vCPUs (Intel Xeon).", "HSE06 Fermi sheets at 295 K, with their orbits in a magnetic field, in our DFT code (10 atoms): 152 s on 16 vCPUs (AMD EPYC).", "r²SCAN with spin–orbit coupling Fermi sheets at 295 K, with their orbits in a magnetic field, in our DFT code, in which at least one calculation stopped for want of memory: 79 s on 16 vCPUs (AMD EPYC).", "r²SCAN with spin–orbit coupling Fermi sheets at 295 K, with their orbits in a magnetic field, in our DFT code (10 atoms): 49 s on 16 vCPUs (AMD EPYC).", "r²SCAN with spin–orbit coupling Fermi sheets at 295 K, for the sum over their triangles, in our DFT code, 2 runs (10 atoms): 195 to 432 s each on 16 vCPUs (AMD EPYC, Intel Xeon)."]}